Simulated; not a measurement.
{"series": "Mo(CH2CHCH2)*, on the clean faces of conductors", "what_changes": "the face", "about": "These values are gathered from the members' own records, and the series may have further members that aren't given here. A pair of members is compared in the methods that have both. The methods disagree on it if two put it in opposite orders, each by more than any stated margin, and it's otherwise too close to tell if one is within that margin. Signs are counted likewise. A percentage is null where the mean size is within the margin. Agreement between methods doesn't show that they're right.", "quantities": [{"quantity": "the energy of Mo(solid) + 3 CH4(g) → Mo(CH2CHCH2)* + 3.5 H2(g), in eV", "methods_and_checks": ["Plane-wave PAW DFT. rev-vdW-DF2 made the structures and vibrations, from starts that learned potentials proposed, and r²SCAN+rVV10, optB88-vdW and RPBE are single points on those structures. optB88-vdW is close kin to rev-vdW-DF2, so their agreement shows little, and RPBE has no dispersion, so it binds large fragments too weakly. A star marks what is adsorbed. Each fragment is alone in its cell on a clean face, where a film that grows is crowded and rough. Energies are electronic, with no zero-point energy unless they say so. Against 9 binding energies of H, O and small molecules on Ru, Rh and Ir, derived from measurements, the mean absolute error was 0.33 eV (29% of the mean size) in rev-vdW-DF2, 0.49 (43%) in r²SCAN+rVV10, 0.33 (29%) in optB88-vdW and 0.29 (25%) in RPBE. In rev-vdW-DF2, all of them were too strong. RPBE's error is mostly that of NH₃ and two alkanes, which it binds too weakly or not at all. In rev-vdW-DF2, 7 differences between them of over 0.2 eV (0.61 on average) were 25% off, and 100% had the right sign. So rev-vdW-DF2 missed our pass mark (0.2 eV and 25%, with differences under 50% off and 85% right in sign). Trends between faces are barely tested. No measured case had a halogen, a precursor or a large ligand, or was on Mo or a compound. In all 26 whole reactions that were checked against tabulated enthalpies (of metal halides, carbonyls and RuO₄), all four methods put the way from the gaseous precursor to the film too far uphill, by a mean 1.6 to 1.9 eV a molecule (47% to 57% of the mean size). Their spread doesn't show this error, and how it's shared among the steps is unknown."], "members": [{"member": "Mo(110)", "rev-vdW-DF2": 2.35, "r²SCAN+rVV10": 2.54, "optB88-vdW": 2.41, "RPBE": 3.61}, {"member": "Mo(111)", "rev-vdW-DF2": 1.51, "r²SCAN+rVV10": 1.61, "optB88-vdW": 1.54, "RPBE": 2.46}, {"member": "Mo(321)", "rev-vdW-DF2": 1.57, "r²SCAN+rVV10": 1.69, "optB88-vdW": 1.62, "RPBE": 2.64}], "agreement": {"margin": 0.05, "all methods but RPBE": {"on_each_member's_sign": {"agree": 3, "disagree": 0}, "on_each_pair's_order": {"agree": 3, "disagree": 0}}, "all methods": {"on_each_member's_sign": {"agree": 3, "disagree": 0}, "on_each_pair's_order": {"agree": 3, "disagree": 0}}, "r²SCAN+rVV10 against rev-vdW-DF2": {"on_each_member's_sign": {"agree": 3, "disagree": 0}, "on_each_pair's_order": {"agree": 3, "disagree": 0}, "mean_difference": 0.137, "mean_absolute_difference_as_percent_of_the_mean_size": 7.6, "mean_absolute_difference_in_changes_between_members_as_percent_of_their_mean_size": 10.7}, "optB88-vdW against rev-vdW-DF2": {"on_each_member's_sign": {"agree": 3, "disagree": 0}, "on_each_pair's_order": {"agree": 3, "disagree": 0}, "mean_difference": 0.0467, "mean_absolute_difference_as_percent_of_the_mean_size": 2.6, "mean_absolute_difference_in_changes_between_members_as_percent_of_their_mean_size": 3.6}, "RPBE against rev-vdW-DF2": {"on_each_member's_sign": {"agree": 3, "disagree": 0}, "on_each_pair's_order": {"agree": 3, "disagree": 0}, "mean_difference": 1.09, "mean_absolute_difference_as_percent_of_the_mean_size": 60.4, "mean_absolute_difference_in_changes_between_members_as_percent_of_their_mean_size": 36.9}}}]}